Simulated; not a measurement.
{"formula": "HfZr3O8", "space_group": "P1", "property": "a calculation that gave no result", "of": {"calculation": "a search for hops in a learned potential", "settings": {"ion": "O", "by": "interstitial"}}, "method": {"name": "a search for hops in a learned potential, for the crystal as relaxed in r²SCAN", "program": "UPET 0.3.1, and the DFT code"}, "notes": ["The remaining notes are on the crystal's structure and ground state.", "The gap in r²SCAN is typically 20 to 30% too narrow, by our tests."], "structure": {"cell": {"a": 5.062, "b": 5.088, "c": 5.276, "alpha": 89.92, "beta": 89.98, "gamma": 89.85}, "sites": [["Hf", "1a", 0, 0, 0], ["Zr", "1a", 0.0015, 0.4996, 0.5627], ["Zr", "1a", 0.534, 0.9992, 0.501], ["Zr", "1a", 0.5339, 0.4999, 0.0624], ["O", "1a", 0.1996, 0.8585, 0.6688], ["O", "1a", 0.2, 0.3551, 0.8999], ["O", "1a", 0.3337, 0.8597, 0.1672], ["O", "1a", 0.3392, 0.361, 0.4006], ["O", "1a", 0.732, 0.7508, 0.8025], ["O", "1a", 0.7329, 0.2495, 0.7626], ["O", "1a", 0.8059, 0.7519, 0.3005], ["O", "1a", 0.807, 0.2502, 0.261]], "relaxed_in": "r²SCAN", "starting_structure": "an ordered model of a disordered alloy, made by putting other elements into a structure from the Materials Project or the Crystallography Open Database and relaxing it with the learned potential PET-OMat"}, "ground_state": {"method": "r²SCAN", "program": "dft", "energy_above_hull_meV_per_atom": 18, "magnetic_order": "none"}, "notes_on_the_results": {"notes": ["No barrier is given for interstitial O, since the search in the learned potential failed to reach the saddle of a hop that may decide the barrier, and a second search, in PET-OMat, gave no sound path either. So DFT had no sound path to calculate. The search ran in the learned potential PET-MAD, in a supercell of 48 atoms that repeats every 8.9 Å, with the crystal's lattice held. The interstitial and its saddles were then relaxed again in a cell of 288 atoms (14.7 Å), whose energies are given. The potential has no notion of charge. The interstitial can rest in several forms. Form A is a pair of O atoms 1.46 Å apart that share one O2 site. Form B, which is as low, is at (0.19, 0.50, 0.90), with 2 Zr at 2.08 to 2.14 Å and 1 O at 1.46 Å. Form C, which is 0.04 eV higher, is at (0.29, 0.73, 0.64), with 2 Zr at 2.11 to 2.15 Å and 1 O at 1.46 Å. Form D, which is 0.05 eV higher, is at (0.25, 0.73, 0.14), with 1 Zr at 2.10 Å, 1 Hf at 2.15 Å and 1 O at 1.46 Å. Form E, which is 0.10 eV higher, is at (0.26, 0.24, 0.42), with 2 Zr at 2.10 to 2.15 Å and 1 O at 1.45 Å. Form F, which is 0.65 eV higher, is at (0.10, 0.74, 0.20), with 1 Hf at 2.02 Å and 1 O at 1.47 Å. Energies are counted from the interstitial's lowest form. The interstitial's lowest hops are one from form C to form E, in which 2 atoms move together, by 2.85 and 2.37 Å, with its saddle at 0.24 eV (2.14 in the smaller cell); one from form C to form E, in which 2 atoms move together, by 2.83 and 2.37 Å, at 0.29 eV (2.23 in the smaller cell); one from form C to form E, in which 2 atoms move together, by 2.29 and 0.77 Å, at 1.16 eV in the smaller cell; one from form A to form F, in which 2 atoms move together, by 2.06 and 0.75 Å, at 1.17 eV in the smaller cell; one from form C to form E, in which 2 atoms move together, by 2.33 and 0.80 Å, at 1.24 eV in the smaller cell. A saddle that is given only for the smaller cell couldn't be followed into the larger. Of 80 candidate hops, 5 were followed to a saddle. As the potential relaxes them, without DFT, the hops that it followed to a saddle cross the crystal along b at 0.29 eV, which fails a check and may be far off. That figure doesn't count as a value. Halfway along, and roughly relaxed by the potential in the smaller cell, 2 hops whose saddles weren't reached lie at 0.06 eV and 0.19 eV. The search broke down there, so that is no result. One of their bands had its highest image at 9.94 eV when given up, which is no result either. The search was then repeated with PET-OMat as the potential. As the potential relaxes them, without DFT, the hops that it followed to a saddle cross the crystal along b at 0.84 eV, which is at best an upper limit. That figure doesn't count as a value. Halfway along, and roughly relaxed by the potential in the smaller cell, one hop whose saddle wasn't reached lies at 0.01 eV (though its saddle is probably over 0.05). The search broke down there, so that is no result. Its band had its highest image at 17.92 eV when given up, which is no result either. Every barrier, place, length and energy here, but the perfect crystal's, comes from structures that the learned potential relaxed and DFT didn't. Fixed settings of the search for hops, unless a run says otherwise: BFGS relaxes the defect's forms to 0.015 eV/Å or for 150 steps, whichever comes first. A band starts with 5 to 9 images between its ends, and has springs of 1 eV/Å² and the improved tangent. FIRE moves it to 0.3 eV/Å or for 25 steps, and then, with its top image climbing and looser limits for the others, to 0.04 eV/Å or for 80 steps. A band that passes a resting place is split there. A top image that hasn't settled is then moved on its own, by BFGS. A hop is given up if its ends relax to other places, if over 0.12 eV/Å is left on its top image, or if an atom jumps over 2.2 Å between images. In a larger cell BFGS relaxes each form and saddle to 0.01 eV/Å or for 110 steps, with a saddle kept from moving along its band. Any band still running 120 minutes into the search is stopped, and so is any relaxation at 180 minutes. Within one search, any second potential only recalculates the energies, with no atom moved, and its figures aren't given here.", "In hindsight, the atoms don't move in step in the hops whose moves are 2.29 and 0.77 Å; and 2.06 and 0.75 Å; and 2.33 and 0.80 Å, though they're said to move together. At the top of each path, at least one of them has under a third of the fastest one's pace, for the length of its move."]}, "run_times": {"this_calculation": ["The learned potential PET-MAD, relaxations and nudged elastic bands for an interstitial's hops (49 atoms, at least 5 paths, minima and saddles relaxed again with 289 atoms): 2.0 h on 16 vCPUs (AMD EPYC).", "The learned potential PET-OMat, relaxations and nudged elastic bands for an interstitial's hops (49 atoms, at least 19 paths, minima and saddles relaxed again with 289 atoms): 2.0 h on 16 vCPUs (AMD EPYC).", "Together these used 65 vCPU-hours."]}}